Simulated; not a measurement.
{"film": "amorphous GeSe", "guest": "Ga", "charge": "+1", "method": "Plane-wave PAW DFT in our DFT code, at Γ, in fixed periodic cells with one added atom of the guest. Many starts were proposed by a learned potential, and r²SCAN found every structure here, with a cutoff of 330 eV, coarse grids and a held total spin. Energies are single points at those structures, with a free spin and the program's search for lower electronic states, in r²SCAN, r²SCAN+rVV10 and PBEsol at 570 eV, and in HSE06 and DD-PBE0 at 510 eV. (The cutoffs are smooth, and the program's warnings quote their upper ends, 10% higher.) Another method may prefer another site, spin or path than r²SCAN's. DD-PBE0 is PBE0 with 1/ε∞ of exact exchange, here 0.11. A full shell with a wide gap was tested for a magnetic state only in r²SCAN. There is no spin–orbit coupling, and no thermal or zero-point term. A cell's highest filled and lowest empty Kohn–Sham levels are given where they lie at the guest, shifted for its images, which can put them outside the gap.", "cells": "The film is modelled by 6 periodic cells, with no surface, which were chosen from 10 for a low energy and a wide gap. First a learned NEP potential quenched them from the melt at a median rate of about 0.5 K/ps under 0.3 GPa, and the learned PET-MAD-S 1.6 annealed those. r²SCAN, in an earlier build of our DFT code, then aged each by keeping whichever of over 100 local disturbances lowered it, and r²SCAN+rVV10 relaxed it to zero stress. This record uses 2 of them.", "check_against_measurements": "This film and charge haven't been checked. In the method's main check, which it missed, singly charged ions' barriers in SiO₂ and As₂Se₃ were about a quarter too low. Six looser comparisons were from 56% too low to 31% too high, and four disputed or doubtful measurements were missed by factors of 2 to 9.", "known_errors": "Cells' barriers scatter by a median 21% of their mean. A missed chain leaves a barrier too high, and a missed site too low. Searched twice as hard from another seed, 11 barriers under 2.8 eV moved by a mean of 7% (37% at worst). Higher ones are usually too high: 11 moved by a mean of 12% (39% at worst), mostly downwards. The RPA, at r²SCAN's structures, differed from 113 full shells' barriers by a mean of 4%, and VASP's r²SCAN from 14 barriers by 1%. In cells four times as large, 9 barriers at charge +1 moved by a mean of 1.4%, and 3 other saddles weren't found again. Real films have rarer and deeper traps, and other defects, than a few small cells do.", "film_alone": {"atoms_in_a_cell": {"Ge": 52, "Se": 52}, "density_g_per_cm3": 4.72, "r²SCAN_permittivity_at_Γ_as_a_median_of_three_cells": {"static": 15.19, "optical": 8.98}, "gap_at_Γ_eV": {"r²SCAN": 0.98, "r²SCAN+rVV10": 0.97, "PBEsol": 0.78, "HSE06": 1.33, "DD-PBE0": 1.3}}, "definitions": "A cell's barrier is the highest top on the lowest chain of hops found that takes the guest from its lowest site to a site at least 10 Å away, and counts from the lowest site. The search, in r²SCAN, pulled the guest from the low sites in many directions, ran elastic bands between some of them, converged the saddles that mattered, and relaxed to both sides of each. The other methods were run only at the first site and r²SCAN's one or two highest tops, so they can miss their own highest. It's that atom's own barrier, with no field and no other defect. The charge is the whole cell's, and the barrier has no correction for its images. The film's strain energy is that of its atoms as they stand, with the guest taken away, over the untouched film. Its lasting change compares the last site with the first, each emptied and relaxed. Two of the film's atoms count as bonded up to 0.33 Å over their covalent radii's sum, unless both are Si, Ge, B or P and they share two or more N, O or C neighbours. A bond is listed as broken or made only if their distance also changes by over 0.5 Å, and a metal's contacts with metals, Si or Ge aren't listed.", "this_charge's_mean_energy_over_the_stablest_at_mid-gap_eV": {"r²SCAN": 0.0, "HSE06": 0.0}, "methods_spread_percent_of_r²SCAN's": 29, "methods_agree_on_the_cells'_order": false, "by_cell": {"cell 1": {"search": "122 pulls and 6 bands met 69 sites and 11 converged saddles, in 5,800 force calls, of which the last 3,967 gained little or nothing.", "r²SCAN": {"lowest_site": {"film's_bonds_changed": {"broken": {"Ge–Se": 3}, "made": {"Ge–Se": 1}}, "neighbours_Å": "Se 2.43, Se 2.51, Ge 2.55, Se 2.56", "guest's_Bader_charge_e": 0.75, "cell's_moment_μB": 0, "film's_strain_energy_eV": 2.2, "atoms_within_3.6_Å_of_the_guest_xyz": "Se 0.53 -1.58 1.77; Se 2.04 -0.66 -1.30; Ge -0.29 2.53 0.20; Se -1.71 -1.05 -1.58; Se -0.20 2.11 2.72; Ge 0.72 0.00 3.46; Ge 0.37 -1.97 -2.96"}, "highest_top": {"distance_from_the_lowest_site_Å": 11.2, "film's_bonds_changed_since_then": {"broken": {"Ge–Se": 1}, "made": {"Ge–Se": 3}}, "neighbours_Å": "Se 2.58, Se 2.68", "guest's_Bader_charge_e": 0.52, "cell's_moment_μB": 0, "film's_strain_energy_eV": 0.38, "atoms_within_3.6_Å_of_the_guest_xyz": "Se -0.16 2.57 0.12; Se -1.60 -1.04 -1.89; Ge -1.05 -2.86 -0.47; Ge -2.87 1.13 0.82; Se -2.08 -2.07 1.57; Ge 2.92 0.95 1.38; Ge 2.94 -1.50 0.87; Ge 1.34 -3.31 0.24"}, "hops": [{"top_eV": 0.87, "top_is": "the highest point of a pull or a band, as no saddle converged", "neighbours_at_the_top_Å": "Se 2.50, Ge 2.51, Se 2.51, Se 2.71", "next_site_eV": 0.67, "neighbours_there_Å": "Ge 2.54, Se 2.60, Se 2.62, Se 2.94", "guest_moves_Å": 1.5, "film's_largest_move_Å": 2.3}, {"top_eV": 1.03, "neighbours_at_the_top_Å": "Ge 2.57, Se 2.63, Se 2.71, Se 2.76", "next_site_eV": 0.54, "neighbours_there_Å": "Se 2.75, Se 2.94", "guest_moves_Å": 2.7, "film's_largest_move_Å": 1.4}, {"top_eV": 0.78, "neighbours_at_the_top_Å": "Se 2.77", "next_site_eV": 0.56, "neighbours_there_Å": "Se 2.82, Se 2.90, Se 2.97", "guest_moves_Å": 3.1, "film's_largest_move_Å": 0.4, "lesser_sites_passed": 1}, {"top_eV": 1.29, "neighbours_at_the_top_Å": "Se 2.58, Se 2.68", "next_site_eV": 1.12, "neighbours_there_Å": "Se 2.71, Se 2.73, Se 2.92", "guest_moves_Å": 6.6, "film's_largest_move_Å": 0.4, "lesser_sites_passed": 3}], "film's_bonds_changed_at_the_end": {"broken": {"Ge–Se": 1}, "made": {"Ge–Se": 3}}, "lasting_change_in_the_film_eV": -0.43}}, "cell 2": {"search": "128 pulls and 15 bands met 107 sites and 14 converged saddles, in 7,527 force calls, of which the last 4,227 gained little or nothing.", "r²SCAN": {"lowest_site": {"film's_bonds_changed": {"broken": {"Ge–Se": 5}, "made": {"Ge–Ge": 1, "Ge–Se": 3}}, "neighbours_Å": "Se 2.44, Se 2.47, Ge 2.49, Ge 2.56", "guest's_Bader_charge_e": 0.77, "cell's_moment_μB": 0, "film's_strain_energy_eV": 2.38, "atoms_within_3.6_Å_of_the_guest_xyz": "Se 0.90 2.16 0.67; Se -2.40 0.31 0.50; Ge 0.88 -1.56 1.73; Ge 0.24 -0.09 -2.54; Se -1.11 -3.14 -0.77; Ge -2.53 2.01 -1.20; Ge -0.67 3.45 -0.59"}, "highest_top": {"distance_from_the_lowest_site_Å": 9.1, "film's_bonds_changed_since_then": {"broken": {"Ge–Ge": 1, "Ge–Se": 5}, "made": {"Ge–Ge": 1, "Ge–Se": 5}}, "neighbours_Å": "Se 2.38, Se 2.44, Se 2.44, Se 2.70", "guest's_Bader_charge_e": 1.06, "cell's_moment_μB": 0, "film's_strain_energy_eV": 3.0}, "hops": [{"top_eV": 1.15, "neighbours_at_the_top_Å": "Se 2.29, Se 2.37, Se 2.37", "next_site_eV": 0.55, "neighbours_there_Å": "Se 2.37, Se 2.42, Se 2.48, Se 2.49", "guest_moves_Å": 4.2, "film's_largest_move_Å": 1.5, "lesser_sites_passed": 4}, {"top_eV": 0.98, "neighbours_at_the_top_Å": "Se 2.45, Ge 2.46, Se 2.46, Se 2.52", "next_site_eV": 0.57, "neighbours_there_Å": "Se 2.39, Ge 2.63, Se 2.65, Ge 2.68, Se 2.70", "guest_moves_Å": 3.0, "film's_largest_move_Å": 1.5, "lesser_sites_passed": 4}, {"top_eV": 1.15, "top_is": "the highest point of a pull or a band, as no saddle converged", "neighbours_at_the_top_Å": "Se 2.42, Se 2.46, Se 2.51, Ge 2.56", "next_site_eV": 0.33, "neighbours_there_Å": "Se 2.33, Se 2.41, Ge 2.44", "guest_moves_Å": 1.0, "film's_largest_move_Å": 1.1}, {"top_eV": 0.76, "neighbours_at_the_top_Å": "Se 2.37, Ge 2.47, Se 2.56, Ge 2.74", "next_site_eV": 0.43, "neighbours_there_Å": "Se 2.38, Se 2.47, Ge 2.50, Ge 2.57", "guest_moves_Å": 1.8, "film's_largest_move_Å": 0.9}, {"neighbours_at_the_top_Å": "Se 2.38, Se 2.44, Se 2.44, Se 2.70", "next_site_eV": 1.07, "neighbours_there_Å": "Se 2.40, Se 2.43, Se 2.46, Se 2.50, Ge 2.92", "guest_moves_Å": 2.9, "film's_largest_move_Å": 1.2, "lesser_sites_passed": 1}, {"top_eV": 1.33, "neighbours_at_the_top_Å": "Se 2.42, Se 2.50, Se 2.50, Se 2.66, Ge 2.78, Ge 2.97", "next_site_eV": 0.88, "neighbours_there_Å": "Ge 2.38, Se 2.40, Se 2.44, Se 2.48", "guest_moves_Å": 1.6, "film's_largest_move_Å": 1.1}], "film's_bonds_changed_at_the_end": {"broken": {"Ge–Ge": 1, "Ge–Se": 5}, "made": {"Ge–Ge": 2, "Ge–Se": 4}}, "lasting_change_in_the_film_eV": -0.05}}}, "doubts": ["Some of these results are doubtful; see the notes after them."], "notes_on_the_results": {"doubts": ["In cell 2 the guest leaves the film damaged, so a lower way probably exists, which may be a collective one."]}, "run_times": ["further relaxations at one charge, in r²SCAN at the searches' cutoff, in our DFT code, 2 runs (105 atoms): 123 to 130 s each on one H100.", "a stretch of the search for hops, in r²SCAN at the searches' cutoff, in our DFT code, 2 runs (105 atoms): 778 to 1,057 s each on one H100.", "bands that could complete a lower chain, in r²SCAN at the searches' cutoff, in our DFT code, 2 runs (105 atoms): 37 to 45 s each on one H100.", "single points in r²SCAN, with the search for lower states, in our DFT code, 8 runs (104 to 105 atoms): 236 to 2,275 s each on 8 vCPUs (AMD EPYC 9755).", "single points in r²SCAN, then r²SCAN+rVV10, then PBEsol, with the search for lower states, in our DFT code, 5 runs (105 atoms): 483 to 1,399 s each on 8 vCPUs (AMD EPYC 9755).", "single points in HSE06, then DD-PBE0, with the search for lower states, in our DFT code, 5 runs (105 atoms): 46 to 63 s each on one H100.", "relaxations of the film with the guest taken out, in r²SCAN at the searches' cutoff, in our DFT code, 2 runs (104 atoms): 1,128 to 1,899 s each on 4 vCPUs (AMD EPYC 9755)."]}